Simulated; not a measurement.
{"formula": "Ca9O2F14", "space_group": "P-3", "property": "elastic stiffness", "method": {"name": "r²SCAN, from the stresses under strains of about 1% with the atoms relaxed, at 0 K", "program": "dft", "known_error": "In our tests of r²SCAN on semiconductors and insulators without moments, the bulk modulus was typically 6% from the measured one (167 crystals), and the shear modulus 4%, mostly too high (57)."}, "notes": ["The constants are the independent ones, in Voigt's notation, with x along a and y in the plane of a and b.", "The first three moduli are a polycrystal's, as Hill's means of Reuss's and Voigt's bounds, and they give the sound speeds and the Debye temperature. The hydrostatic bulk modulus is a single crystal's, in the limit of zero pressure. The minimum conductivity is Cahill's estimate of what vibrations alone would carry in the same solid fully disordered, at high temperature, and isn't the crystal's.", "An elastically stable crystal can still have unstable vibrations.", "The remaining notes are on the crystal's structure and ground state.", "The gap of a halide in r²SCAN is typically 25 to 35% too narrow, by our tests."], "values": {"bulk_modulus_GPa": 81.0, "shear_modulus_GPa": 35.8, "young_modulus_GPa": 93.6, "poisson_ratio": 0.31, "elastically_stable": true, "elastic_constants_GPa": {"C11": 130, "C12": 55.0, "C13": 60.6, "C33": 117, "C44": 38.2, "C14": -1.3, "C15": -4.1}, "density_g_per_cm3": 3.01, "hydrostatic_bulk_modulus_GPa": 81.0, "bulk_modulus_bounds_GPa": [81.0, 81.0], "shear_modulus_bounds_GPa": [35.4, 36.2], "universal_anisotropy_index": 0.1, "bulk_over_shear_modulus": 2.26, "young_moduli_along_x_y_z_GPa": [92.2, 92.2, 77.1], "linear_compressibilities_along_x_y_z_per_TPa": [3.94, 3.94, 4.47], "longitudinal_sound_speed_km_per_s": 6.54, "transverse_sound_speed_km_per_s": 3.45, "mean_sound_speed_km_per_s": 3.85, "debye_temperature_K": 470, "minimum_lattice_thermal_conductivity_W_per_m_K": 1.3}, "structure": {"cell": {"a": 6.71, "c": 9.316}, "sites": [["Ca", "1a", 0, 0, 0], ["Ca", "2d", "1/3", "2/3", 0.0259], ["Ca", "6g", 0.0464, 0.3489, 0.3385], ["O", "2d", "1/3", "2/3", 0.2572], ["F", "2c", 0, 0, 0.2553], ["F", "6g", 0.043, 0.6878, 0.9088], ["F", "6g", 0.0613, 0.3761, 0.5901]], "relaxed_in": "r²SCAN", "starting_structure": "a calculated one from the Alexandria database"}, "ground_state": {"method": "r²SCAN", "program": "dft", "energy_above_hull_meV_per_atom": 44, "magnetic_order": "none"}, "run_times": {"this_property": ["r²SCAN relaxation in a fixed cell for the elastic constants, 5 runs (25 atoms, 72 k-points): from 12 s (1 step) to 32 s (4 steps) on 16 vCPUs (AMD EPYC), summing to 2.0 min."]}}